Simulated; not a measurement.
{"material": "CrGe on GaN(10-10)", "family": "contacts to nitride semiconductors", "design": {"semiconductor": "GaN", "face": "(10-10)", "contact": "CrGe"}, "method": "Our DFT code. The contact is strained by up to 7% to fit the semiconductor's face, in up to eight orientations. For each, the learned potential PET-MAD searches where the two crystals end and how their outer atoms lie. Cells are ranked by its interface energy plus its energy for straining 1 nm of the contact. The lowest four, of those within 0.4 J/m² of the lowest, are relaxed in r²SCAN with PAW at 480 eV. Each alternates semiconductor and contact, with no vacuum and two interfaces, which are searched separately. Unless the face is polar, its barrier is the mean of the two. The electrostatic potential in the semiconductor's middle places the bulk's HSE06 band edges against r²SCAN's Fermi level, and the result is the mean over the cells. A cell's k-mesh is shifted to leave out the zone's centre and its other high-symmetry points, so that r²SCAN's narrow gap holds the Fermi level back less. VASP supplied the edges' small steps from the k-mesh to the true extrema, and the valence edge's rise by spin–orbit coupling.", "check_against_measurements": {"summary": "This method failed its comparison with measurements on such contacts. Against published electron barriers of 13 contacts on GaN and AlN, it was 1.16 eV off (root mean square), though studies of n-type and p-type layers differ by more than that among themselves. Within one study, the difference between two contacts was 1.00 eV off, which is worse than the 0.42 eV of predicting none. AlGaN₂, BN, most compounds and interface energies are unchecked. That comparison came before the search was made to favour stoichiometric faces, and a rerun of most of its cases was still worse than predicting none. The calculated gaps of GaN and AlN are 3.15 and 5.61 eV, against a measured 3.43 (Liu et al., MRS Proceedings) and 6.02 (Physical Review B 82, 075208, 2010). So these values are this method's, and aren't known to be a real contact's.", "properties": {}}, "no_result": "1 of its 1 cells gave no result, as their electrons didn't reach self-consistency, their distances or energies were impossible, or their runs were lost.", "run_times": ["structure search with the learned potential PET-MAD (212 atoms): 1,158 s on 16 vCPUs (AMD EPYC)."]}